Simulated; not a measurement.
{"formula": "Na3SbS4", "space_group": "P-42_1c", "property": "relaxed structure and ground state", "method": {"name": "SCAN", "program": "VASP 6.6.1", "in_general": "The crystal is relaxed with density functional theory in VASP, a plane-wave PAW code, using SCAN, a meta-GGA functional, with spin. DFT starts from a learned potential's guess (PET-MAD or PET-OMat) where that lies near the starting structure, and from the starting structure too where the guess goes far. A few collinear magnetic orders are tried wherever a moment survives, and the relaxation keeps the starting symmetry unless such an order lowers it. All this is at 0 K, for perfectly ordered crystals, without zero-point energy, spin–orbit coupling, a Hubbard U or long-range dispersion forces. VASP gives the energies, forces and stresses, and our own optimiser moves the atoms and the cell, with the stress corrected for the finite cutoff."}, "structure": {"cell": {"a": 7.089, "c": 7.303}, "sites": [["Na", "2a", 0, 0, 0], ["Na", "4d", 0, 0.5, 0.0766], ["Sb", "2b", 0, 0, 0.5], ["S", "8e", 0.1717, 0.2119, 0.3184]], "relaxed_in": "SCAN", "starting_structure": "a measured one from the Crystallography Open Database", "before_relaxation": {"space_group": "P-42_1c", "cell": {"a": 7.165, "c": 7.29}, "sites": [["Na", "2a", 0, 0, 0], ["Na", "4d", 0, 0.5, 0.0601], ["Sb", "2b", 0, 0, 0.5], ["S", "8e", 0.1724, 0.2056, 0.3171]]}}, "values": {"volume_Å3_per_atom": 22.94, "density_g_per_cm3": 2.89, "formation_energy_eV_per_atom": -0.919, "band_gap_eV": 2.3, "least_direct_gap_eV": 2.3, "magnetic_order": "none"}, "measured": ["Measured at an unlisted temperature: a = 7.165 Å and c = 7.290 Å (Gamo et al., ACS Applied Energy Materials, 2021; COD 4518779). The relaxed volume is 1.9% smaller. In the measured cell, the relaxed fractional coordinates put every atom within 0.12 Å of its measured place."], "notes_on_the_results": {"notes": ["Relaxed Na₃SbS₄: space group P-42_1c, 16 atoms in the primitive cell, 22.94 Å³ per atom, 2.89 g/cm³", "Neighbours: Na1 has 8 S (4 at 3.02 and 4 at 3.37 Å) [NaS₈ triangular dodecahedron]. Na2 has 6 S (2 at 2.87, 2 at 2.96 and 2 at 3.03 Å). Sb has 4 S at 2.34 Å [SbS₄ tetrahedron]. S has 1 Sb at 2.34 Å and 5 Na at 2.87 to 3.37 Å. The shortest Na–Na distance is 3.59 Å and Na–Sb 3.59 Å.", "Formation energy: −0.919 eV per atom, from bcc Na (space group Im-3m), rhombohedral Sb (space group R-3m) and orthorhombic S₈ (space group Fddd).", "Magnetism: no moments survive from a start with parallel spins.", "Band gap (SCAN): 2.30 eV, direct, at Γ."]}, "run_times": {"this_calculation": ["VASP, SCAN single point, 2 runs (16 atoms): 3.8 min (54 k-points) and 6.0 min (3×3×3 k-mesh, spin-polarised, light settings) on 4 vCPUs (AMD EPYC).", "The learned potential PET-OMat, finite-difference Hessian to precondition DFT's relaxation (16 atoms): 17 s on 4 vCPUs (Intel Xeon).", "VASP, SCAN relaxation (16 atoms, 3×3×3 k-mesh, 4 steps): 4.4 min on 16 vCPUs (AMD EPYC).", "VASP, SCAN single point with band energies (16 atoms, 36 k-points, bands at 27 k-points): 4.9 min on 16 vCPUs (AMD EPYC).", "Together these used 3.2 vCPU-hours."]}}